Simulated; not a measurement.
{"formula": "SnP4O12", "space_group": "Pbcn", "property": "effective masses", "method": {"name": "r²SCAN without spin–orbit coupling or phonons, as the bare bands' conductivity masses, averaged over each edge's carriers at 300 K", "program": "The DFT code and BoltzTraP2 26.3.1", "known_error": "We have no test on bands as narrow as its holes', whose masses depend strongly on the functional, and whose real carriers often hop as small polarons, while in our tests the electrons' masses of 12 semiconductors were 8% off HSE06's."}, "notes": ["A carrier's mass is the harmonic mean over directions.", "The distance to the next band is the least at one k-point, among the states within 0.1 eV of the edge.", "A density-of-states mass gives the effective density of states at 300 K, and can lie under the conductivity mass where a band isn't parabolic.", "The remaining notes are on the crystal's structure and ground state.", "The gap in r²SCAN is typically 20 to 30% too narrow, by our tests."], "values": {"electron_mass_mₑ": 0.82, "electron_masses_by_direction_mₑ": {"along a": 0.66, "along c": 0.76, "along b": 1.2}, "electron_density_of_states_mass_mₑ": 0.81, "effective_density_of_conduction_states_at_300_K_per_cm3": 1.8e+19, "conduction_bottom_at": "Γ", "distance_to_the_next_conduction_band_eV": 0.42, "hole_mass_mₑ": 14, "hole_masses_by_direction_mₑ": {"along c": 8.7, "along a": 14, "along b": 33}, "hole_density_of_states_mass_mₑ": 8.7, "effective_density_of_valence_states_at_300_K_per_cm3": 6.5e+20, "valence_top_at": "Γ", "distance_to_the_next_valence_band_eV": 0.0}, "structure": {"cell": {"a": 13.205, "b": 7.893, "c": 9.172}, "sites": [["Sn", "4c", 0, 0.1621, 0.25], ["P", "8d", 0.1498, 0.3339, 0.0028], ["P", "8d", 0.1475, 0.0422, 0.5178], ["O", "8d", 0.0675, 0.0328, 0.6346], ["O", "8d", 0.0708, 0.3295, 0.1224], ["O", "8d", 0.1201, 0.1521, 0.3895], ["O", "8d", 0.1353, 0.436, 0.8732], ["O", "8d", 0.1749, 0.1391, 0.9602], ["O", "8d", 0.2462, 0.1164, 0.5886]], "relaxed_in": "r²SCAN", "starting_structure": "a calculated one from the Materials Project"}, "ground_state": {"method": "r²SCAN", "program": "dft", "energy_above_hull_meV_per_atom": 19, "magnetic_order": "none"}, "run_times": {"this_property": ["r²SCAN single point with band energies, 6 runs (68 atoms, 12 k-points): from 21 s (bands at 20 k-points) to 4.0 min (bands at 320 k-points) on 16 vCPUs (AMD EPYC), summing to 10 min.", "BoltzTraP2, band interpolation and Boltzmann transport (68 atoms, 18 bands, 243 irreducible k-points): 7 s on 4 vCPUs (AMD EPYC).", "Together these used 2.7 vCPU-hours."]}}